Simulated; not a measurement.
{"formula": "TlCoS4", "space_group": "P-1", "property": "electric field gradients and quadrupole couplings", "method": {"name": "r²SCAN+rVV10", "program": "dft", "known_error": "In our tests on 74 crystals, 83 quadrupole couplings of various elements lay typically 10% from the measured ones, and within 25% four times in five, though small ones can be far off."}, "notes": ["The gradients are for atoms at rest. Vzz is the tensor's principal value of largest size. A coupling is the size of eQVzz/h, for the isotope's tabulated quadrupole moment Q (Stone, IAEA, INDC(NDS)-0833, 2021). A site's number counts its element's sites in the structure's order.", "Spin–orbit coupling is left out, which can move the gradients at and beside Tl. In our tests it moved some heavy elements' by next to nothing, and Bi's in Bi₂Se₃ by over half.", "We haven't compared a gradient at Tl with measurement, so the known error doesn't cover it.", "The remaining notes are on the crystal's structure and ground state.", "Without spin–orbit coupling, a narrow gap in r²SCAN+rVV10 of a compound of Sb, Te, Hg or Tl can be too wide as well as too narrow."], "caution": "Some of these results are doubtful; see the notes after them.", "values": {"sites": {"Tl": {"Vzz_1e21_V_per_m2": 10.5, "asymmetry": 0.78}, "Co": {"Vzz_1e21_V_per_m2": -2.79, "asymmetry": 0.88, "Vzz_axis": "at 18° to its shortest bond (to S)", "isotope": "59Co", "quadrupole_coupling_size_MHz": 28.4, "highest_NQR_line_MHz": 5.57}, "S1": {"Vzz_1e21_V_per_m2": 20.7, "asymmetry": 0.74, "isotope": "33S", "quadrupole_coupling_size_MHz": 34.7, "highest_NQR_line_MHz": 18.9}, "S2": {"Vzz_1e21_V_per_m2": 17.8, "asymmetry": 0.29, "isotope": "33S", "quadrupole_coupling_size_MHz": 29.9, "highest_NQR_line_MHz": 15.1}, "S3": {"Vzz_1e21_V_per_m2": 18.0, "asymmetry": 0.33, "isotope": "33S", "quadrupole_coupling_size_MHz": 30.2, "highest_NQR_line_MHz": 15.4}, "S4": {"Vzz_1e21_V_per_m2": 20.7, "asymmetry": 0.69, "isotope": "33S", "quadrupole_coupling_size_MHz": 34.7, "highest_NQR_line_MHz": 18.7}}}, "structure": {"cell": {"a": 6.764, "b": 6.273, "c": 7.622, "alpha": 69.56, "beta": 65.17, "gamma": 71.92}, "sites": [["Tl", "2i", 0.2264, 0.3324, 0.3738], ["Co", "2i", 0.2433, 0.0077, 1.0028], ["S", "2i", -0.0238, 0.0915, 0.2776], ["S", "2i", 0.0916, 0.7562, -0.0173], ["S", "2i", 0.5033, 0.7511, 0.1105], ["S", "2i", 0.4624, 0.1222, 0.6913]], "relaxed_in": "r²SCAN+rVV10", "starting_structure": "a calculated one from the Alexandria database"}, "ground_state": {"method": "r²SCAN+rVV10", "program": "dft", "energy_above_hull_meV_per_atom": 95, "magnetic_order": "none"}, "notes_on_the_results": {"notes": ["By Löwdin's projections, Co's d orbitals hold 7.82 electrons, and dxy + dx²−y² − (dxz + dyz)/2 − dz² is −0.06, with z along the axis of Vzz. These counts move charge from anions to cations, so they compare only between sites with like neighbours, and to about 0.03 electron. A positive imbalance makes Vzz more positive, but uneven p orbitals, which aren't counted, often outweigh it.", "Where the asymmetry is near 1, Vzz's sign and axis say little.", "The remaining notes are on the crystal's structure and ground state.", "The crystal's relaxation moved far from the starting structure.", "The crystal's strongest bonds, judged by their lengths, formed layers before its relaxation, and now form a three-dimensional network."]}, "run_times": {"this_property": ["r²SCAN+rVV10 single point with electric field gradients (12 atoms, 150 k-points): 18 s on 16 vCPUs (Intel Xeon).", "r²SCAN+rVV10 single point (12 atoms, 150 k-points): 25 s on 16 vCPUs (Intel Xeon).", "Together these used 11 vCPU-minutes."]}}